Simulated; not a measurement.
{"formula": "AgBr", "space_group": "Fm-3m", "property": "relaxed structure and ground state", "method": {"name": "r²SCAN+D4", "program": "dft", "in_general": "The crystal is relaxed with density functional theory in a plane-wave PAW code, using r²SCAN+D4, with spin. That is r²SCAN, a meta-GGA functional, with the D4 correction for dispersion forces. DFT starts from a learned potential's guess (PET-MAD or PET-OMat) where that lies near the starting structure, and from the starting structure too where the guess goes far. A few collinear magnetic orders are tried wherever a moment survives, and the relaxation keeps the starting symmetry unless such an order lowers it. All this is at 0 K, for perfectly ordered crystals, without zero-point energy, spin–orbit coupling or a Hubbard U. D4 adds an attraction between pairs of atoms, whose strength goes by their elements, their numbers of neighbours and their estimated charges, and a term for triples. For many elements the pairs' strength can change abruptly with the number of neighbours, which put steps of up to 40 meV per atom in the energies of their measured crystals as we scaled the cells. Such steps turned up with Be, Na, Mg, K, Ca, Cr, Mn, Fe, Co, Ni, Rb, Sr, Tc, Ru, Pd, In, Sn, Cs, Ba, Eu, Re, Os, Tl and Pb, though seldom with some of them. Smaller ones, of up to about 7 meV per atom, also turned up with some of the other elements, most often Mo and W."}, "values": {"volume_Å3_per_atom": 23.8, "density_g_per_cm3": 6.55, "formation_energy_eV_per_atom": -0.444, "band_gap_eV": 1.29, "least_direct_gap_eV": 3.27, "magnetic_order": "none"}, "structure": {"cell": {"a": 5.753}, "sites": [["Ag", "4a", 0, 0, 0], ["Br", "4b", 0.5, 0.5, 0.5]], "relaxed_in": "r²SCAN+D4", "starting_structure": "a measured one from the Crystallography Open Database", "before_relaxation": {"space_group": "Fm-3m", "cell": {"a": 5.772}, "sites": [["Ag", "4a", 0, 0, 0], ["Br", "4b", 0.5, 0.5, 0.5]]}}, "measured": ["Measured at an unlisted temperature: a = 5.772 Å (Hull and Keen, Physical Review B, 1999; COD 9011682). The relaxed volume is 1.0% smaller."], "notes_on_the_results": {"notes": ["Relaxed AgBr: space group Fm-3m, 2 atoms in the primitive cell, 23.80 Å³ per atom, 6.55 g/cm³", "Neighbours: Ag has 6 Br at 2.88 Å [AgBr₆ octahedron]. Br has 6 Ag at 2.88 Å.", "Formation energy: −0.444 eV per atom, from fcc Ag (space group Fm-3m) and solid Br₂ (space group Cmce).", "Magnetism: no moments. No lower state came from starting with parallel or opposed spins.", "Band gap (r²SCAN+D4): 1.29 eV, indirect, from L to Γ. The least direct gap is 3.27 eV, at Γ."]}, "run_times": {"this_calculation": ["r²SCAN+D4 single point, 5 runs: from 1 s (2 atoms, 128 k-points, light settings) to 3 s (4 atoms, 64 k-points, spin-polarised, light settings) on 4 vCPUs, summing to 8 s.", "r²SCAN+D4 relaxation (2 atoms, 6×6×6 k-mesh, 4 steps): 6 s on 4 vCPUs (Intel Xeon).", "r²SCAN+D4 single point with band energies, 2 runs (2 atoms, 6×6×6 k-mesh): 1 s (bands at 52 k-points) and 1 s (bands at 5 k-points) on 4 vCPUs (Intel Xeon).", "Together these used 64 vCPU-seconds."]}}